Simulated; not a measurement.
{"formula": "Gd2Be2GeO7", "space_group": "P-42_1m", "property": "orbital make-up of the electronic states", "method": {"name": "r²SCAN, with Löwdin's projections of the states", "program": "our DFT code", "known_error": "In our tests on 61 crystals, our DFT code and VASP agreed within 0.05 eV on a centre and 1 point on a share nine times in ten, but another choice of orbitals often changes a share by 10 to 60% of itself, and typically moves a centre by 0.1 eV, or by 0.3 for an early metal's d and 0.7 for a metal's p."}, "notes": ["Our DFT code projects the states on free atoms' orbitals, made orthogonal by Löwdin's method, and our own script averages over energy, so counts and shares are approximate.", "A shell's centre is the mean energy of the middle 80% of its filled states, over all its element's atoms, and its marks are the means around their 10% and 90% points. Its count includes its share of the bonds, so a formally empty shell has one too.", "What a shell has below the lowest energy that is counted, as in the 2s bands of N, O and F, is left out, so its count can be short.", "r²SCAN puts Gd's filled 4f states about 3 eV too high, and its empty ones too low.", "Energies are from the valence-band top, and states are counted down to −12 eV, or −17 for Ge 4s. A shell may have gaps between its marks, so its centre is a mean and needn't be a level. Weight in a distant band can pull a mark far out, and the centre too.", "The shares of the highest filled and the lowest empty state are means over any states that are degenerate with them. Those within 0.3 eV can differ, since a flatter band nearby can outweigh that state.", "The rest of the states lies in shells that aren't named, such as most elements' outer s, or in no orbital, as between the atoms. Most metals' empty p shells aren't projected on, so their neighbours' counts and shares take in part of that weight.", "The d shell of Gd is wide enough to take in part of the neighbours' states, so its weight in the filled states can be too high.", "These states are calculated without spin–orbit coupling, which would split Gd 4f.", "The remaining notes are on the crystal's structure and ground state.", "The gap in r²SCAN is typically 20 to 30% too narrow, by our tests.", "r²SCAN can choose the wrong magnetic order, or give one to a crystal that really has none."], "caution": "The crystal's structure or ground state is in some doubt; see the notes after the results.", "values": {"filled_shells": {"Gd 5d": {"electrons_per_atom": 1.1, "centre_eV": -2.24, "lower_mark_eV": -4.6, "upper_mark_eV": -0.5}, "Gd 4f": {"electrons_per_atom": 7.1, "centre_eV": -2.08, "lower_mark_eV": -2.4, "upper_mark_eV": -1.5}, "Ge 4s": {"electrons_per_atom": 0.5, "centre_eV": -7.16, "lower_mark_eV": -7.5, "upper_mark_eV": -5.3}, "Ge 4p": {"electrons_per_atom": 1.0, "centre_eV": -4.3, "lower_mark_eV": -5.3, "upper_mark_eV": -2.5}, "O 2p": {"electrons_per_atom": 5.0, "centre_eV": -2.11, "lower_mark_eV": -4.7, "upper_mark_eV": -0.4}}, "shares_within_0.3_eV_of_the_valence_band_top_percent": {"O 2p": 89, "Gd 4f": 5, "Gd 5d": 3, "the rest": 3}, "shares_within_0.3_eV_of_the_conduction_band_bottom_percent": {"Gd 4f": 97, "Gd 5d": 1, "O 2p": 1, "the rest": 1}, "shares_of_the_highest_filled_state_percent": {"O 2p": 91, "Gd 4f": 5, "Gd 5d": 1, "the rest": 3}, "shares_of_the_lowest_empty_state_percent": {"Gd 4f": 94, "Gd 5d": 2, "the rest": 3}}, "structure": {"cell": {"a": 7.464, "c": 4.826}, "sites": [["Gd", "4e", 0.1588, 0.6588, 0.4957], ["Be", "4e", 0.3653, 0.8653, 0.0451], ["Ge", "2a", 0, 0, 0], ["O", "2c", 0, 0.5, 0.8203], ["O", "4e", 0.3577, 0.8577, 0.7181], ["O", "8f", 0.08, 0.1719, 0.7889]], "relaxed_in": "r²SCAN", "starting_structure": "a measured one from the Crystallography Open Database"}, "ground_state": {"method": "r²SCAN", "program": "our DFT code", "energy_above_hull_meV_per_atom": 0, "magnetic_order": "antiferromagnetic", "kind_of_order_is_decided_in_this_method": false}, "notes_on_the_results": {"notes": ["The remaining notes are on the crystal's structure and ground state.", "The magnetic order is undecided, since the lowest states are too close to rank with confidence."]}, "run_times": {"this_property": ["Our DFT code, r²SCAN single point with density of states (24 atoms, 80 k-points, 768-point k-mesh for the density of states, spin-polarised): 4.0 min on 16 vCPUs (AMD EPYC)."]}}